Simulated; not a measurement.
{"formula": "CaCdSn2Se4", "space_group": "P2/m", "property": "point defect", "of": {"defect": "Se vacancy", "site": ["Se", "2m", 0.2599, 0, 0.764]}, "method": {"name": "r²SCAN+rVV10 supercell at one k-point, searched from several starting structures in PBEsol, corrected for its size, and set against HSE06's band edges", "program": "VASP 6.6.1, with our DFT code for the band edges and the permittivity, and pydefect 0.10.1 for the correction", "known_error": "Seven anion vacancies' levels were 0.6 eV from measured ones on average; formation energies were 0.5 eV off for Schottky and Frenkel pairs, nearly all in halides, and a like calculation of neutral oxygen vacancies was 0.8 eV off; those tests had no host whose gap r²SCAN closes."}, "notes": ["The values leave out spin–orbit coupling."], "caution": "Some of these results are doubtful; see the notes after them.", "structure": {"cell": {"a": 7.232, "b": 4.174, "c": 7.271, "beta": 109.65}, "sites": [["Ca", "1a", 0, 0, 0], ["Cd", "1e", 0.5, 0.5, 0], ["Sn", "1f", 0, 0.5, 0.5], ["Sn", "1g", 0.5, 0, 0.5], ["Se", "2m", 0.2599, 0, 0.764], ["Se", "2n", 0.2494, 0.5, 0.2411]], "relaxed_in": "r²SCAN+rVV10", "starting_structure": "a calculated one from the Alexandria database"}, "values": {"host_band_gap_eV": 0.27, "stable_charges": [2, 1, 0], "transition_levels": [{"charges": "+2/+1", "above_valence_band_eV": 0.27, "below_conduction_band_eV": 0.0, "kind": "shallow donor"}, {"charges": "+1/0", "above_valence_band_eV": 0.27, "below_conduction_band_eV": 0.0, "kind": "shallow donor"}], "formation_energy_with_fermi_level_at_valence_band_top_eV": {"+2": 0.9, "+1": 1.17, "0": 1.44}, "formation_energy_with_fermi_level_in_mid_gap_eV": 1.17, "growth_for_these_energies": {"favours_the_defect": "most", "chemical_potentials_from_elements_at_0_K_eV": {"Se": -0.96}, "in_equilibrium_with": ["the phases into which the crystal would decompose, in its place", "elemental Sn", "solid SnSe from the Materials Project"]}, "opposite_growth": {"chemical_potentials_from_elements_at_0_K_eV": {"Se": -0.37}, "in_equilibrium_with": ["the phases into which the crystal would decompose, in its place", "solid SnSe from the Materials Project", "solid SnSe₂ from the Materials Project"], "adds_to_formation_energy_eV": 0.58}}, "ground_state": {"method": "r²SCAN+rVV10", "program": "our DFT code", "energy_above_hull_meV_per_atom": 81, "magnetic_order": "none"}, "notes_on_the_results": {"notes": ["Charges from +2 to −4 were calculated, in a supercell of 48 atoms whose images lie 11.0 Å apart. There, at one mean-value k-point, away from Γ, VASP relaxed 24 defect structures with PBEsol, and then, with r²SCAN+rVV10, the best at each charge that the defect held. A relaxation stops, often at its first step in the second functional, once it is predicted to gain under 4 meV more in the first or 8 meV in the second, and that gain is counted. One that runs out of steps may have up to 50 meV left. The size correction (after Kumagai and Oba) uses a static permittivity of 91 to 124 by axis, from our DFT code's perturbation theory with r²SCAN. That functional gives this crystal next to no gap, so the permittivity is a rough one, from a coarse k-mesh that avoids the points of high symmetry, and with the response to a field in HSE06. Of two sites it is on the one that is lowest at a charge of +2, by 0.06 eV in PBEsol. Its other charges were started only there, and on another site its levels may differ.", "Aligned by the mean electrostatic potential, HSE06's valence-band top lies 0.16 eV below r²SCAN+rVV10's, and its conduction-band bottom 0.14 eV above r²SCAN+rVV10's, whose bands overlap by 0.03 eV with the supercell's settings. Since its bands meet or nearly do, r²SCAN+rVV10's edges needn't be the same states as HSE06's, so whatever rests on them is rough. Unless it is said below, a deep level stays put while those edges move, so its depth changes by that edge's shift.", "The level (+2/+1) is shallow: no deeper state of its electron was found by a search that began in PBEsol, and a hydrogen-like model with a calculated band mass of 0.19 free-electron masses binds it by under 0.01 eV. The level (+1/0) is shallow: no deeper state of its electron was found by a search that began in PBEsol, and a hydrogen-like model with a calculated band mass of 0.19 free-electron masses binds it by under 0.01 eV.", "At a charge of +2, its 2 nearest Cd (at first 2.88 Å away) move about 0.3 Å outwards, its nearest Ca (at first 2.94 Å away) moves about 0.3 Å outwards, and its 3 nearest Sn (at first 2.99 to 3.02 Å away) move about 0.1 Å inwards.", "At a charge of 0 it or the atoms near it can rearrange, but the best such structure that was found misses being stable by 0.14 eV where it comes nearest: one Cd atom nearby moves 1.1 Å towards the site, and then has 1 Cd at 2.83 Å, 4 Se at 2.84 to 3.29 Å, 2 Sn at 3.58 Å and 1 Ca at 3.61 Å, while one other Cd atom moves 1.1 Å towards the site.", "These energies put the crystal 81 meV per atom above its competing phases of other formulas, so it is taken as level with them, which narrows the chemical potentials' range or fixes them.", "With the Fermi level at the valence-band top, the formation energy is 2.46 eV at a charge of −1, 2.47 eV at −2, 2.68 eV at −3 and 2.96 eV at −4. By these runs those charges are never stable, and in a larger cell the defect may not keep them.", "No growth is in equilibrium with so unstable a crystal. Its own atoms' chemical potentials are on average 0.08 eV higher than those that are used, and one element's may be many times that, which would shift the formation energies, but not the levels.", "With so narrow a gap in r²SCAN the bands are far from parabolic, so the band mass is rough, and so is a shallow level's depth. Only the nearest neighbours are listed, so longer bonds may be left out.", "The remaining notes are on the crystal's structure and ground state.", "The ground state's bands, in r²SCAN+rVV10, touch or overlap only slightly, and that functional can close a real gap."]}, "run_times": {"this_property": ["Our DFT code, r²SCAN single point, 2 runs (8 atoms): 12 s (48 k-points) and 30 s (200 k-points) on 4 vCPUs (Intel Xeon).", "Our DFT code, r²SCAN single point with band energies, 2 runs (8 atoms, 120 k-points): 12 s (bands at 193 k-points) and 49 s (bands at 951 k-points) on 16 vCPUs.", "Our DFT code, r²SCAN single point with band energies, 2 runs (8 atoms): 22 s (120 k-points, bands at 10 k-points) and 24 s (96 k-points, bands at 4 k-points) on 4 vCPUs (Intel Xeon).", "Our DFT code, HSE06 single point with band energies, 2 runs (8 atoms, 80 k-points): 1.9 min (bands at 2 k-points) and 3.8 min (bands at 5 k-points) on 16 vCPUs.", "Our DFT code, r²SCAN DFPT permittivity and Born charges with their ground state (8 atoms, 48 k-points): 2.9 min on 16 vCPUs (Intel Xeon).", "Our DFT code, HSE06 DFPT permittivity and Born charges with their ground state (8 atoms, 48 k-points): 14 min on 32 vCPUs (Intel Xeon).", "Our DFT code, r²SCAN DFPT Γ-point phonons with their ground state (8 atoms, 48 k-points): 8.3 min on 16 vCPUs (Intel Xeon).", "pydefect, finite-size charge corrections, 27 runs: 2 to 3 s each on 4 vCPUs (AMD EPYC), summing to 63 s.", "Its runs, timed or not, include those on the perfect crystal, and any on an element, but not those behind its hull of competing phases."]}}